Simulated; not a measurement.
{"formula": "Y2Co3Ge", "space_group": "P6_3/mmc", "property": "magnetic ground state among collinear orders", "method": {"name": "r²SCAN", "program": "dft", "known_error": "On metals of V to Ni other than oxides and halides in our tests, it told rightly whether a magnet has a net moment or is an antiferromagnet in 82 of 96, made strong magnets' net moments 14% too large on average, and gave moments to 13 of 22 that have no magnetic order. Its competing phases and elements may have used any of our builds. Put on one zero, their energies agreed within 0.13 meV per atom in nine of ten, but about one magnetic run in fifty ended in another state."}, "notes": ["The moments are spins alone, and a site's is that within a sphere whose radius is about 0.4 of its atom's shortest bond.", "Moments that are too large can reverse the polarisation's sign, as they do in iron.", "r²SCAN puts the magnetic metals Cr, Fe and Co too low in energy beside many of their compounds, so one that has been made can seem unstable, most of all where that element is among its competing phases.", "In our tests r²SCAN made most magnetic metals' net moments too large, a few by over half. A weak moment can be several times too large, and even a large one may not be real."], "caution": "Some of these results are doubtful; see the notes after them.", "structure": {"cell": {"a": 5.149, "c": 8.592}, "sites": [["Y", "4f", "1/3", "2/3", 0.0694], ["Co", "6h", 0.8252, 0.6504, 0.25], ["Ge", "2a", 0, 0, 0]], "relaxed_in": "r²SCAN", "starting_structure": "a calculated one from the Alexandria database"}, "values": {"magnetic_order": "ferromagnetic", "kind_of_order_is_decided_in_this_method": true, "net_moment_μB_per_formula_unit": 3.53, "magnetisation_T": 0.42, "site_moments_μB": {"Y": -0.27, "Co": 1.67}, "spin_polarisation_at_fermi_level_percent": -6, "list_of_orders": [{"order": "parallel spins", "energy_meV_per_magnetic_atom": 0}, {"order": "spins opposed in none of the Co–Co pairs at 2.45 Å, none at 2.70 Å and half at 4.57 Å", "energy_meV_per_magnetic_atom": 6.2}, {"order": "spins opposed in none of the Co–Co pairs at 2.45 Å, none at 2.70 Å and all at 4.57 Å", "energy_meV_per_magnetic_atom": 7.8}, {"order": "spins opposed in none of the Co–Co pairs at 2.45 Å, 2/3 at 2.70 Å and 1/3 at 4.57 Å", "energy_meV_per_magnetic_atom": 81}]}, "ground_state": {"method": "r²SCAN", "program": "dft", "energy_above_hull_meV_per_atom": 129}, "notes_on_the_results": {"notes": ["By their coarse meshes of k-points, the list's energies can be several meV off.", "The polarisation is averaged over about 0.1 eV, and is negative since it favours the minority spin.", "The opposed moments on Y are too small to count in the order's name, and over 0.5 μB they would make it ferrimagnetic.", "No state is clearly lower than this one, of those found from 16 collinear starts. The list's distances and energies, per Co, are from rougher runs with fewer k-points, on the structure relaxed from parallel spins. With the two compared states relaxed and with the full k-points, the best other state lies 6.9 meV per Co higher. The list leaves out further states, from +170 up."]}}